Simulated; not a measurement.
{"formula": "Cs4CaMn3F12", "space_group": "Im-3m", "property": "relaxed structure and formation energy", "method": {"name": "r²SCAN+U (U = 1.7 eV on Mn)", "program": "dft", "known_error": "On oxides and halides with a U in our tests, it missed measured formation enthalpies by 0.03 eV per atom and volumes by 1% on average. Its competing phases and elements may have used any of our builds. Put on one zero, their energies agreed within 0.13 meV per atom in nine of ten, but about one magnetic run in fifty ended in another state."}, "notes": ["A learned potential took the relaxation's first steps, and DFT finished it. No distortion of lower symmetry was looked for, except any that an order of spins or orbitals brings, so the crystal may be unstable against one.", "The hull is built from a list of measured and predicted phases of these elements, in the same method. Most of those were relaxed by a learned potential and then loosely by DFT, which in a few left the potential's cell as it was.", "The energies of the metals with a U, and of O₂, F₂ and Cl₂, each have a shift that is fitted to measured formation enthalpies.", "In our tests on fluorides of Cr and Co, the method favoured the metal's higher valence by about 0.2 eV per metal atom, which bears on the energy above the hull.", "A label such as F1 counts that element's sites, in the structure's order.", "The formation energy is relative to bcc Cs, fcc Ca, Mn's fitted energy and F₂'s fitted energy.", "Our list of phases has no other structure of this formula, so none was compared.", "In our tests on five chlorides and bromides, the gap in r²SCAN with a U was up to 1.5 eV too narrow. We have tested no fluoride, whose gap may be several eV too narrow.", "r²SCAN+U can choose the wrong magnetic order, or give one to a crystal that really has none."], "structure": {"cell": {"a": 8.755}, "sites": [["Cs", "8c", 0.25, 0.25, 0.25], ["Ca", "2a", 0, 0, 0], ["Mn", "6b", 0, 0.5, 0.5], ["F", "12d", 0.25, 0, 0.5], ["F", "12e", 0.2582, 0, 0]], "relaxed_in": "r²SCAN+U (U = 1.7 eV on Mn)", "before_relaxation": {"source": "a calculated one from the Alexandria database", "space_group": "Im-3m", "cell": {"a": 8.878}, "sites": [["Cs", "8c", 0.25, 0.25, 0.25], ["Ca", "2a", 0, 0, 0], ["Mn", "6b", 0, 0.5, 0.5], ["F", "12d", 0.25, 0, 0.5], ["F", "12e", 0.2577, 0, 0]]}}, "values": {"formation_energy_eV_per_atom": -3.204, "energy_above_hull_meV_per_atom": 2, "band_gap_eV": 4.99, "density_g_per_cm3": 4.77, "volume_Å3_per_atom": 16.77, "magnetic_order": "antiferromagnetic", "kind_of_order_is_decided_in_this_method": true, "net_moment_μB_per_formula_unit": 0.0, "dimensions_of_bonding": 3, "is_polar": false, "nearest_neighbours_Å": {"Mn–F": 2.12, "Ca–F": 2.26, "Cs–F": 3.1}, "neighbours": {"Cs": "12 F at 3.10 Å [CsF₁₂ cuboctahedron]", "Ca": "6 F at 2.26 Å [CaF₆ octahedron]", "Mn": "6 F (2 at 2.12 and 4 at 2.19 Å) [MnF₆ octahedron]", "F1": "2 Mn at 2.19 Å (180° apart) and 4 Cs at 3.10 Å", "F2": "1 Mn at 2.12 Å, 1 Ca at 2.26 Å and 4 Cs at 3.10 Å"}, "shortest_distances_of_other_pairs_Å": {"Cs–Ca": 3.79, "Cs–Mn": 3.79}, "lowest_mixture_of_other_formulas": [{"formula": "CsMnF3", "space_group": "P6_3/mmc", "share_of_atoms": 0.5, "formation_energy_eV_per_atom": -3.022, "structure_is_from": "the Materials Project"}, {"formula": "Cs2CaMnF6", "space_group": "Fm-3m", "share_of_atoms": 0.5, "formation_energy_eV_per_atom": -3.39, "structure_is_by_analogy": true}], "energy_above_that_mixture_meV_per_atom": 2}, "notes_on_the_results": {"notes": ["Through its 6 F, Ca shares corners with 6 Mn. Through its 6 F, Mn shares corners with 2 Ca and 4 Mn (Mn–F–Mn 180°). That count leaves out Cs.", "The relaxed crystal is itself among the listed phases, one from Alexandria.", "Occupations of the d shells' natural orbitals, out of 1 for each spin, with U = 1.7 eV on Mn: Mn, majority 1.00 × 3, 0.99 × 2 and minority 0.07 × 2, 0.02 × 3.", "Whether the band gap is direct is left open, since the calculated cell, of 40 atoms, is nearly 8 copies of a smaller one, whose bands it folds together."]}, "run_times": {"relaxation_and_ground_state": ["The learned potential PET-OMat, first guess at the structure, which DFT may not use (20 atoms): 9 s on 4 vCPUs (AMD EPYC).", "r²SCAN+U single point, 8 runs (spin-polarised): from 12 s (20 atoms, 3×3×3 k-mesh) to 42 s (20 atoms, 108 k-points) on 4 vCPUs (Intel Xeon), summing to 3.1 min.", "r²SCAN+U single point (40 atoms, 54 k-points, spin-polarised): 7 s on 16 vCPUs (AMD EPYC).", "r²SCAN+U relaxation (20 atoms, 3×3×3 k-mesh, spin-polarised, 4 steps): 16 s on 16 vCPUs (Intel Xeon).", "r²SCAN+U single point with band energies, 2 runs (40 atoms, 54 k-points, spin-polarised): 36 s (bands at 16 k-points) and 60 s (bands at 26 k-points) on 16 vCPUs (Intel Xeon).", "Together these used 45 vCPU-minutes."]}}